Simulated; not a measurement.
{"formula": "CaNb(BO3)2", "space_group": "R-3", "property": "band gap", "method": {"name": "HSE06, without phonons or spin–orbit coupling", "program": "dft", "known_error": "In our one test on a magnet of a 4d or 5d metal HSE06's gap was about 2 eV wider than the measured one, and in 44 magnetic insulators of 3d metals it missed by 0.7 eV on average."}, "notes": ["The least direct gap is taken within one spin.", "HSE06's band edges were sought on its k-mesh, at points where the ground state's bands lie at or near their edges, and where its own levels pointed to a narrower gap. So a place that symmetry doesn't fix is usually taken from those bands, and is only rough.", "An atomic sphere holds only a third to three quarters of a 4d or 5d ion's spin.", "Coordinates of k are in the reciprocal axes of the conventional cell.", "The remaining notes are on the crystal's structure and ground state.", "r²SCAN can choose the wrong magnetic order, or give one to a crystal that really has none."], "caution": "The crystal's structure or ground state is in some doubt; see the notes after the results.", "structure": {"cell": {"a": 4.891, "c": 16.04}, "sites": [["Ca", "3a", 0, 0, 0], ["Nb", "3b", 0, 0, 0.5], ["B", "6c", 0, 0, 0.2421], ["O", "18f", 0.0348, 0.2971, 0.2431]], "relaxed_in": "r²SCAN", "starting_structure": "a calculated one from the Open Quantum Materials Database"}, "values": {"band_gap_eV": 2.06, "gap_type": "indirect", "valence_top_at": "near k = (0.24, 0, 0.99)", "conduction_bottom_at": "zone-boundary point k = (0, 0.5, 1)", "least_direct_gap_eV": 2.17, "least_direct_gap_at": "zone-boundary point k = (0, 0.5, 1)", "sizes_of_the_largest_moments_within_atomic_spheres_μB": {"Nb": 0.5}}, "ground_state": {"method": "r²SCAN", "program": "dft", "energy_above_hull_meV_per_atom": 64, "band_gap_eV": 0.69, "magnetic_order": "ferromagnetic", "kind_of_order_is_decided_in_this_method": false}, "notes_on_the_results": {"notes": ["Both edges belong to the majority spin.", "The remaining notes are on the crystal's structure and ground state.", "The magnetic order is undecided, since the lowest states are too close to rank with confidence.", "A distortion to a lower symmetry strains the crystal by up to 1.9% and shifts atoms by up to 0.03 Å, which is averaged out in the structure that is given."]}, "run_times": {"this_property": ["HSE06 single point with band energies (10 atoms, 80 k-points, bands at 9 k-points, spin-polarised): 34 s on 16 vCPUs (AMD EPYC)."]}}